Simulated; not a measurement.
{"series": "Core levels of the products of the adsorption of the hydrogen halides on amorphous InGaZnO₄ with 6.9 OH per nm²", "what_changes": "the halogen", "about": "These values are gathered from the members' own records, and the series may have further members that aren't given here. A pair of members is compared in the methods that have both. The methods disagree on it if two put it in opposite orders, each by more than any stated margin, and it's otherwise too close to tell if one is within that margin. Signs are counted likewise. A percentage is null where the mean size is within the margin. Agreement between methods doesn't show that they're right.", "quantities": [{"quantity": "shift of the named atom's line from the free molecule's, in eV", "methods_and_checks": ["Plane-wave PAW DFT in VASP 6.6.1, as the difference of total energies with and without a core hole, corrected on a surface for the hole's periodic images. Each functional takes the same structure, which r²SCAN+rVV10 in our DFT code relaxed, mostly from a learned potential's proposal. Each element's binding energies are tied to one measured line, so the functionals' agreement on their size shows little, and it's their changes between members that test them. The runs have a frozen core, and on our test molecules r²SCAN's 2p shifts of Al, Si, P and S were on average 6 to 7% larger than all-electron PySCF's, by up to 0.6 eV, and some metals' were off by as large a share or more. A small shift whose initial- and final-state parts nearly cancel can be off by a larger one. A member with unlike atoms of an element gives the sort that its note names. Unless the quantity names an element, that atom can be of another element from one member to the next, as the one that binds comes first. Outside metals each face has its own zero, its vacuum level, so a change of binding energy between faces includes that of their potentials, and spectra wouldn't show it as it stands. Members can differ in their site and coverage, and their own records have the known errors."], "members": [{"member": "HF", "note": "1s of F, bonded to Ga of the surface; counted from free HF's F bonded to H; its sort is unchecked against measurements", "r²SCAN": -5.1, "HSE06": -5.13, "PBEsol": -5.1}, {"member": "HCl", "note": "2p3/2 of Cl, bonded to In of the surface; counted from free HCl's Cl bonded to H; its sort is unchecked against measurements", "r²SCAN": -3.93, "HSE06": -3.89, "PBEsol": -3.92}, {"member": "HBr", "note": "3d5/2 of Br, bonded to Ga of the surface; counted from free HBr's Br bonded to H; its sort is unchecked against measurements", "r²SCAN": -3.28, "HSE06": -3.24, "PBEsol": -3.29}], "agreement": {"margin": 0.1, "all methods": {"on_each_member's_sign": {"agree": 3, "disagree": 0}, "on_each_pair's_order": {"agree": 3, "disagree": 0}}, "HSE06 against r²SCAN": {"on_each_member's_sign": {"agree": 3, "disagree": 0}, "on_each_pair's_order": {"agree": 3, "disagree": 0}, "mean_difference": 0.0167, "mean_absolute_difference_as_percent_of_the_mean_size": 0.9, "mean_absolute_difference_in_changes_between_members_as_percent_of_their_mean_size": 3.8}, "PBEsol against r²SCAN": {"on_each_member's_sign": {"agree": 3, "disagree": 0}, "on_each_pair's_order": {"agree": 3, "disagree": 0}, "mean_difference": 0.0, "mean_absolute_difference_as_percent_of_the_mean_size": 0.2, "mean_absolute_difference_in_changes_between_members_as_percent_of_their_mean_size": 1.1}}}, {"quantity": "shift from the substrate's own line, of a surface atom that the species has changed, in eV", "methods_and_checks": ["Plane-wave PAW DFT in VASP 6.6.1, as the difference of total energies with and without a core hole, corrected on a surface for the hole's periodic images. Each functional takes the same structure, which r²SCAN+rVV10 in our DFT code relaxed, mostly from a learned potential's proposal. Each element's binding energies are tied to one measured line, so the functionals' agreement on their size shows little, and it's their changes between members that test them. The runs have a frozen core, and on our test molecules r²SCAN's 2p shifts of Al, Si, P and S were on average 6 to 7% larger than all-electron PySCF's, by up to 0.6 eV, and some metals' were off by as large a share or more. A small shift whose initial- and final-state parts nearly cancel can be off by a larger one. A member with unlike atoms of an element gives the sort that its note names. Unless the quantity names an element, that atom can be of another element from one member to the next, as the one that binds comes first. Outside metals each face has its own zero, its vacuum level, so a change of binding energy between faces includes that of their potentials, and spectra wouldn't show it as it stands. Members can differ in their site and coverage, and their own records have the known errors."], "members": [{"member": "HF", "note": "2p3/2 of surface Ga bonded to 3 O, and to F of the species; its sort is unchecked against measurements", "r²SCAN": 0.64, "HSE06": 0.67, "PBEsol": 0.63}, {"member": "HCl", "note": "3d5/2 of surface In bonded to 4 O, and to Cl of the species; its sort is unchecked against measurements", "r²SCAN": 0.66, "HSE06": 0.68, "PBEsol": 0.67}, {"member": "HBr", "note": "2p3/2 of surface Ga bonded to 3 O, and to Br of the species; its sort is unchecked against measurements", "r²SCAN": 0.73, "HSE06": 0.74, "PBEsol": 0.73}], "agreement": {"margin": 0.1, "all methods": {"on_each_member's_sign": {"agree": 3, "disagree": 0}, "on_each_pair's_order": {"agree": 0, "disagree": 0, "too_close_to_tell": 3}}, "HSE06 against r²SCAN": {"on_each_member's_sign": {"agree": 3, "disagree": 0}, "on_each_pair's_order": {"agree": 0, "disagree": 0, "too_close_to_tell": 3}, "mean_difference": 0.02, "mean_absolute_difference_as_percent_of_the_mean_size": 3.0, "mean_absolute_difference_in_changes_between_members_as_percent_of_their_mean_size": null}, "PBEsol against r²SCAN": {"on_each_member's_sign": {"agree": 3, "disagree": 0}, "on_each_pair's_order": {"agree": 0, "disagree": 0, "too_close_to_tell": 3}, "mean_difference": 0.0, "mean_absolute_difference_as_percent_of_the_mean_size": 1.0, "mean_absolute_difference_in_changes_between_members_as_percent_of_their_mean_size": null}}}]}